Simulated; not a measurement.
{"material": "A free film of polar orthorhombic (Pca2₁) HfO2 with (101) faces, 8 layers of cations thick, at its crystal's own lattice, with 1 × (H2O taken up) on each face of the cell", "series": ["A free film of polar orthorhombic (Pca2₁) HfO2 with (101) faces, 8 layers of cations thick, at its crystal's own lattice, with both faces ended alike. What changes is the ending.", "A free film of HfO2 with faces that come from the fluorite cube's {110}, 8 layers of cations thick, at its crystal's own lattice, with 1 × (H2O taken up) on each face of the cell. What changes is the phase and its face.", "A free film of a compound in the phase polar orthorhombic (Pca2₁) with (101) faces, 8 layers of cations thick, at its crystal's own lattice, with 1 × (H2O taken up) on each face of the cell. What changes is the compound.", "A free film of polar orthorhombic (Pca2₁) HfO2 with (101) faces, 8 layers of cations thick, at its crystal's own lattice, with n × (H2O taken up) on each face of the cell. What changes is the number n.", "A free film of polar orthorhombic (Pca2₁) HfO2 with (101) faces, 8 layers of cations thick, at its crystal's own lattice, with 1 × (H2O taken up) on each face of the cell. What changes is what cancels the polarisation's bound charge."], "method": "Plane-wave PAW DFT in VASP 6.6.1, with static nuclei and a 600 eV cutoff, on a neutral periodic film of Hf16O34H4 with 14 Å of vacuum and a dipole correction. It was cut from the crystal's r²SCAN+rVV10 structure (indexed on a cell of 5.225, 5.015 and 5.038 Å at 90.0°, 90.0° and 90.0°), with a face of 5.015 × 7.258 Å at 90.0°. Energies are on a 2×1 k-mesh that is shifted off Γ. Levels are on a 2×2 one with Γ, which can miss a band's edge, and so are HSE06's energies, as differences from r²SCAN+rVV10's. One-shot HSE06 is HSE06's energy and levels on r²SCAN+rVV10's orbitals, without self-consistency. There is no vibrational energy, substrate or electrode. The learned potential PET-MAD, with an electrostatic term of ours, relaxed 906 arrangements of a face on 1 cut of the crystal, with the inside held, and then 62 whole films. It also relaxed 6 starts made from the forms that like films take at another thickness or strain, in a smaller cell or in a like compound. With steps from PET-MAD, r²SCAN+rVV10 relaxed 3 structures, and this is the lowest that keeps the phase. The others ended -0.36 and +0.88 eV from it. One that only DFT keeps may have little or no barrier against leaving its phase. No larger cell was searched, and no other phase unless this film or a like one fell into it. Every atom was free, with no symmetry. The other functionals' values are single points on that structure and on its crystal's. By our own marks, a film keeps its phase if at most a twentieth of its middle layers' bonds break, as few are new, and as vectors they lie within 0.35 Å of the crystal's on average. A bond that moves by over 1.2 Å counts as broken.", "known_errors": ["r²SCAN+rVV10's adsorption energies of water, with no vibrations, against 10 heats measured on oxides' powders: 39% off on average (our mark is 25%), and 10 are too large in size; the changes between them are 59% off (mark 50%), and 26 of 33 go the right way. This missed our marks.", "r²SCAN+rVV10's adsorption energies of water and ammonia, with no vibrations, against 6 from thermal desorption off single faces of TiO2 and MgO: 24% off on average (our mark is 25%), and 5 are too large in size; the changes between them are 40% off (mark 50%), and 6 of 6 go the right way. This met our marks.", "r²SCAN+rVV10's surface energies with water, against 7 measured on powders: 62% off on average (our mark is 25%), and 0 are too large in size; the changes between them are 92% off (mark 50%), and 13 of 17 go the right way. This missed our marks.", "The crystals' ionisation energies in HSE06, one-shot or self-consistent, against 9 from photoemission on oxides and GaN: 7% off on average (our mark is 10%), and 3 are too large in size; the changes between them are 71% off (mark 50%), and 24 of 27 go the right way. This missed our marks.", "A search with twice the effort, from another seed, found a lower form, by over 0.02 J/m², in 3 of 34 films with an ending or moved ions that keep their phase. The largest gain was 0.09 J/m², or 8% of their mean surface energy.", "The records give the forms so found, but a film with no such start may have missed as much.", "With hydrogen on the faces, the levels depend on which of several nearly tied arrangements is lowest. In 33 of our first 94 watered films with several forms, those within 0.1 eV of each other differed by over 0.5 eV in the vacuum's step, and by up to 1.9 eV, or 30% of an ionisation energy.", "In PBEsol, Quantum ESPRESSO's energies for each area differ from VASP's by 1.1% on average, in 82 of our bare films.", "On average over the 348 of our bare HfO2 films that had both, one-shot HSE06 differs from self-consistent HSE06 by 0.3% in the energy for each area, +0.05 eV (+0.6%) in the ionisation energy and +0.13 eV (+2.5%) in the gap.", "Another code, our DFT code, with its own PAW files, puts the polar, antipolar and tetragonal crystals' r²SCAN+rVV10 energies over the monoclinic's within 2.1 meV per cation of VASP's, and within 3.5%."], "doubts": ["Some of these results are doubtful; see the notes after them."], "thickness_at_the_crystal's_density_nm": 1.45, "r²SCAN+rVV10_phase": "Of the 81 bonds that its middle has as cut, it has broken 1, and it has made 1 new. As vectors they lie 0.24 Å from the crystal's. The coordination there is 6.5. So it keeps its phase. It is only metastable, as another film that was found lies 0.36 eV a cell (22 meV per cation) lower in r²SCAN+rVV10, at the same lattice. Of the 81 bonds that that one's middle has as cut, it has broken 8, and it has made 3 new. As vectors they lie 0.55 Å from the crystal's. The coordination there is 6.0. So it has left its phase, as it was cut. Of the compound's crystals that we calculated, each turned and strained to fit, the nearest to its middle is non-polar orthorhombic (Pbcn), with the atoms a root-mean-square 0.33 Å off, and the next is tetragonal (P4₂/nmc), at 0.33 Å. That is no close fit.", "energies": {"about": "The film's energy over that of its crystal and the gases, for the area of its two faces, so it's their mean. The cell takes up 2 H2O, as free molecules at 0 K.", "excess_energy_J_per_m2": {"r²SCAN+rVV10": 1.242, "r²SCAN": 1.018, "PBEsol": 0.949, "LDA": 1.049, "one-shot HSE06": 0.899, "spread_as_percent_of_the_main_value": 28}, "the_compound's_usual_phase": "monoclinic (P2₁/c)", "the_film's_energy_over_that_phase's_crystal_and_the_gases_meV_per_cation": {"r²SCAN+rVV10": 397.6, "r²SCAN": 350.7, "PBEsol": 329.5, "LDA": 346.5, "one-shot HSE06": 327.1}, "its_own_crystal's_part_of_that_meV_per_cation": {"r²SCAN+rVV10": 44.8, "r²SCAN": 61.7, "PBEsol": 60.0, "LDA": 48.6, "one-shot HSE06": 71.9}, "coverage": "2.75 × (H2O taken up) per nm²", "energy_of_the_change_from_the_bare_film_eV": {"for": "each (H2O taken up)", "r²SCAN+rVV10": -2.561, "r²SCAN": -2.454, "PBEsol": -2.319, "LDA": -2.628, "one-shot HSE06": -2.345, "methods_agree_on_the_sign": "yes"}}, "r²SCAN+rVV10_stress": {"about": "The film's stress beyond its crystal's, as the mean of its two faces. It's positive where a face would shrink, and x is along the cell's first axis.", "excess_stress_N_per_m": {"xx": -2.9, "yy": 1.79, "xy": 0.66}}, "r²SCAN+rVV10_polarisation": {"the_crystal's_bound_charge_by_formal_charges": "0.91 e on each face of the cell (40 μC/cm²), positive on the bottom", "cations'_mean_shift_against_the_anions_along_x_y_and_the_normal_A": {"in_the_crystal": [0.0, -0.199, -0.207], "in_the_film's_middle": [-0.007, -0.141, -0.059]}, "about_that_shift": "The film's is the crystal's, plus the mean change in each middle cation's offset from the centre of the 8 anions that are its nearest in the unstrained crystal.", "that_shift_in_the_middle_along_the_crystal's_as_percent_of_it": 49}, "levels_eV": {"the_top's_vacuum_over_the_bottom's": {"r²SCAN+rVV10": 2.26, "r²SCAN": 2.27, "PBEsol": 2.05, "LDA": 2.0}, "about_the_edges": "Against the vacuum beside each face. The film's own edges are its last filled and first empty levels, wherever in the film they lie. The crystal's edges are those of the bulk, placed by the mean potential at the middle layers' cations, so they leave out surface states and confinement.", "the_film's_own_edges": {"r²SCAN+rVV10": {"top": {"ionisation_energy": 7.14, "electron_affinity": 3.84}, "bottom": {"ionisation_energy": 4.87, "electron_affinity": 1.57}, "gap": 3.3}, "one-shot HSE06": {"top": {"ionisation_energy": 7.9, "electron_affinity": 3.53}, "bottom": {"ionisation_energy": 5.63, "electron_affinity": 1.26}, "gap": 4.37}}, "the_crystal's_edges": {"r²SCAN+rVV10": {"top": {"ionisation_energy": 8.14, "electron_affinity": 3.23}, "bottom": {"ionisation_energy": 5.88, "electron_affinity": 0.96}, "gap": 4.91}, "one-shot HSE06": {"top": {"ionisation_energy": 8.9, "electron_affinity": 2.74}, "bottom": {"ionisation_energy": 6.63, "electron_affinity": 0.48}, "gap": 6.15}}, "change_in_the_crystal's_ionisation_energy_from_the_bare_film_as_the_faces'_mean": {"r²SCAN+rVV10": 0.23, "one-shot HSE06": 0.23, "methods_agree_on_the_sign": "yes"}}, "r²SCAN+rVV10_structure": {"about": "Coordinations are Hoppe's effective ones, with their weighted bond lengths. An anion's charge is Bader's, with its hydrogens'. A face's anions are those down to 1.2 Å under its outer layer of cations.", "space_group_within_0.05_A": "P1", "its_cut_leaves_two_like_faces": false, "the_crystal": {"coordination": 6.8, "bond_A": 2.131, "bader_charge_e": 2.66, "anions": ["4 O on 3 cations at 2.10 Å, -1.32 e", "4 O on 4 cations at 2.17 Å, -1.34 e"]}, "layers_of_cations_from_the_top": {"coordination": [5.5, 6.2, 6.5, 6.3, 6.5, 6.7, 6.3, 5.9], "bond_A": [2.073, 2.106, 2.121, 2.116, 2.117, 2.125, 2.11, 2.082], "bader_charge_e": [2.63, 2.65, 2.67, 2.66, 2.66, 2.66, 2.65, 2.62]}, "spacings_between_them_A": [1.687, 1.907, 1.845, 1.856, 1.804, 1.933, 1.504], "their_changes_from_the_crystal's_percent": [-7.0, 5.2, 1.7, 2.3, -0.5, 6.6, -17.1], "each_face's_anions_and_any_foreign_ones_inside": {"top": ["4 O on 3 cations at 2.09 Å, -1.30 e", "2 OH on 1 cation at 1.94 Å, -0.63 e"], "bottom": ["3 O on 3 cations at 2.12 Å, -1.31 e", "1 OH on 1 cation at 2.01 Å, -0.68 e", "1 OH on 2 cations at 2.17 Å, -0.69 e"]}, "cell_A": [[5.015, 0.0, 0.0], [0.0, 7.258, 0.0], [0.0, 0.0, 31.5]], "fractional_positions": {"H": "0.8828 0.2842 0.7771; 0.8546 0.9505 0.7563; 0.9210 0.3176 0.2572; 0.9464 0.0128 0.2229", "O": "0.8175 0.2108 0.7540; 0.8637 0.8289 0.7435; 0.4717 0.4946 0.7004; 0.9513 0.5167 0.6887; 0.5295 0.0102 0.6859; 0.0464 0.2046 0.6598; 0.9511 0.8217 0.6391; 0.4502 0.7240 0.6357; 0.5127 0.2759 0.6305; 0.9643 0.4844 0.5969; 0.5410 0.9899 0.5805; 0.0561 0.0918 0.5764; 0.5026 0.5221 0.5687; 0.0504 0.7501 0.5407; 0.4744 0.2450 0.5213; 0.9533 0.3512 0.5161; 0.5210 0.7827 0.5134; 0.9524 0.0083 0.4810; 0.5293 0.5058 0.4630; 0.0500 0.6165 0.4575; 0.4720 0.0395 0.4564; 0.0542 0.2724 0.4230; 0.4623 0.7719 0.4057; 0.9431 0.8738 0.3990; 0.5381 0.2887 0.3982; 0.9987 0.5240 0.3559; 0.5008 0.5485 0.3475; 0.5238 0.0254 0.3462; 0.0385 0.1282 0.3406; 0.0046 0.7993 0.3024; 0.4264 0.2910 0.2921; 0.4804 0.7813 0.2851; 0.9086 0.4149 0.2787; 0.0597 0.0939 0.2388", "Hf": "0.7217 0.2693 0.6953; 0.7038 0.7372 0.6920; 0.2326 0.4794 0.6459; 0.2795 0.0052 0.6343; 0.7483 0.7373 0.5844; 0.7336 0.2693 0.5747; 0.2596 0.9989 0.5246; 0.2671 0.5297 0.5173; 0.7406 0.2546 0.4658; 0.7304 0.7889 0.4584; 0.2719 0.5112 0.4089; 0.2641 0.0462 0.4007; 0.7317 0.7815 0.3483; 0.7191 0.2970 0.3386; 0.2362 0.5599 0.2998; 0.2587 0.0207 0.2917"}}, "notes_on_the_results": {"doubts": ["By formal charges, the crystal's polarisation and any moved ions leave over 11 μC/cm² on each face. So its energy and stress include those of the field and the changed polarisation throughout it, and aren't its faces' own.", "The bare film that its change counts from is only metastable, 0.27 J/m² over one that has left the phase, in r²SCAN+rVV10.", "No barrier towards the lower film was calculated, so this one may only rest on a shoulder on the way there."]}, "run_times": ["a crystal's r²SCAN+rVV10 relaxation in VASP, with steps from PET-MAD, 6 runs (12 atoms): 264 to 519 s each on 8 vCPUs (AMD EPYC).", "a search of the faces with the learned potential PET-MAD, 5 runs (48 to 54 atoms): 256 to 667 s each on 16 vCPUs (AMD EPYC, Intel Xeon).", "a film's r²SCAN+rVV10 relaxation in VASP, with steps from PET-MAD, 8 runs (48 to 54 atoms): 435 to 2,807 s each on 16 vCPUs (AMD EPYC, Intel Xeon).", "relaxations with the learned potential PET-MAD, 7 runs (48 to 54 atoms): 58 to 105 s each on 8 vCPUs (AMD EPYC, Intel Xeon).", "a film's single points in VASP, in r²SCAN+rVV10, r²SCAN, PBEsol and the LDA, with Bader's charges by critic2, 2 runs (48 to 54 atoms): 699 to 711 s each on 16 vCPUs (AMD EPYC).", "a film's one-shot HSE06 single point in VASP, after one in r²SCAN+rVV10, 2 runs (48 to 54 atoms): 461 to 1,069 s each on 16 vCPUs (AMD EPYC, Intel Xeon).", "a crystal's single points in VASP, in r²SCAN+rVV10, r²SCAN, PBEsol and the LDA, with Bader's charges by critic2, 2 runs (12 atoms): 183 to 257 s each on 8 vCPUs (AMD EPYC).", "a crystal's one-shot HSE06 single point in VASP, after one in r²SCAN+rVV10, 3 runs (12 atoms): 124 to 227 s each on 8 vCPUs (AMD EPYC).", "a crystal's r²SCAN+rVV10 relaxation in VASP, with steps from PET-MAD, 3 runs (12 to 24 atoms): 415 to 482 s each on 16 vCPUs (AMD EPYC).", "a crystal's single points in VASP, in r²SCAN+rVV10, r²SCAN, PBEsol and the LDA, with Bader's charges by critic2 (12 atoms): 176 s on 16 vCPUs (AMD EPYC).", "a film's HSE06 single point in VASP, after one in r²SCAN+rVV10 (48 atoms): 3,034 s on 32 vCPUs (Intel Xeon).", "a crystal's HSE06 single point in VASP, after one in r²SCAN+rVV10 (12 atoms): 751 s on 32 vCPUs (AMD EPYC).", "a molecule's r²SCAN+rVV10 relaxation in VASP, and its single points in the other functionals (3 atoms): 457 s on 16 vCPUs (AMD EPYC)."]}